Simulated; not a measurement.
{"material": "amorphous SiO₂/largely crystalline HfO₂ with an oxide layer of Ac, at 3.6×10¹⁴ cations/cm²", "family": "thinner and thicker dipole layers between amorphous silica and largely crystalline hafnia", "design": {"dopant": "Ac", "codopant": null, "share": 50, "cations": 4}, "added_cations_1e14_per_cm2": {"Ac": 3.63}, "method": "Learned potentials made this structure. NEP89 quenched the two films, and PET-MAD relaxed them, and then, with every mass set to 25 u, melted the middle of the stack at 5000 K, held it at 3200 K for 4.5 ps, cooled it to 1400 K in 9 ps and then to 100 K, and relaxed it. r²SCAN at 500 eV (PAW, Γ point, dipole correction) then relaxed it for up to 12 steps, towards 0.12 eV/Å. Atoms tagged 0 stayed where the potentials put them, and those tagged 2 moved as one body. The undoped stacks' and crystalline oxides' values were calculated beforehand in the DFT code, with the same PAW files. A threshold shift is the vacuum step of a blank, which is the same stack with a layer of HfO₂, less this stack's. The blank's layer has as many cations as this one. What HSE06 adds to the blank is taken from a blank with eight. No cell was tested for whether bonds still join the silica to the hafnia.", "check_against_measurements": "At this dose the method failed its check. With La, Al and Y, mean shifts from the blank were 0.165 V off, where predicting no shift gives 0.166, though the three came out in the measured order. From the stack with no layer, which wasn't the check's zero, they were 0.05 V off. The measured values were interpolated or scaled from other doses, and the other elements and quantities are unchecked at this one. No measured shift was compared for Ac.", "limits": "There is no silicon channel, gate metal or fixed charge, and the layer was put at the interface by hand. The potentials have no explicit long-range electrostatics. PET-MAD's energies favour large dipoles more than r²SCAN's do, so it probably exaggerates differences between layers. The slab's free faces can set its gap. The melt's height is fixed by an assumed volume for each oxide, which the added thickness mostly repeats.", "note": "This is one small glass. Its step scatters from glass to glass by 0.6 to 1.2 V, depending on the layer, so only the mean of many is a prediction. A state's shares are as the DFT code divides it among the atoms, and another division would give other shares.", "zero_of_the_shifts": "The blank only adds HfO₂ to HfO₂, which should shift nothing, yet its vacuum step lies 0.21 ± 0.05 V from that of the stack with no layer, for an unknown cause. So the zero of these shifts is unsure by about that much, and those from the blank were mostly more negative than the measured ones.", "threshold_shift_of_all_cells_V": {"mean": -0.321, "standard_error": 0.074, "cells": 128, "mean_from_the_stack_with_no_layer": -0.108}, "r2SCAN": {"vacuum_step_hafnia_less_silica_eV": -1.001, "slab_gap_eV": 4.198, "highest_filled_state_shares": {"O": 0.94, "Si": 0.01, "Hf": 0.01, "Ac": 0.04}, "lowest_empty_state_shares": {"O": 0.48, "Si": 0.0, "Hf": 0.5, "Ac": 0.01}, "threshold_shift_V": -0.227, "largest_force_left_eV_per_angstrom": 0.538, "dopants": {"Ac": {"effective_coordination_number": 6.72, "oxygen_bond_angstrom": 2.628, "share_of_its_oxygens_on_Si": 0.52, "share_of_its_oxygens_on_Hf": 0.74}}, "Si_O_Si_bridges": 44, "oxygens_on_one_Si": 10, "O_O_bonds": 0}, "structure_from_the_learned_potentials": {"cell_angstrom": [10.5, 10.5, 28.0], "elements": "O Si Si O O O Si O O O O Si O Si Si O Si Si O O O Si Si O O O O O O O O O Si O O O Si Si O O O Si O O O O Si O Si O Si O O O O Si O O Si Si O O Si Si O O Si O Si O O O Hf O O Hf O O Hf O O O Hf Hf Hf O O Hf O O Hf O O Hf O O O Hf O O O O O O Hf Hf O O O O O O O O O O O Hf Hf O O O O O O Hf Hf O O Hf O O Hf Hf Hf O O O O Hf O Hf Hf Hf Ac O Ac O O O Ac O O Ac", "tags": "1101111001111010111110111011011110010100000000110000011001111100100100001221221122211221221112221111111221112112122212211121221222112222211112211111111111", "positions_angstrom": [[1.571, 2.519, 9.645], [1.693, 8.102, 9.495], [0.545, 3.571, 8.904], [0.655, 3.064, 12.016], [0.04, 4.616, 9.994], [6.981, 1.162, 14.581], [3.376, 3.345, 13.478], [4.433, 6.752, 5.317], [5.133, 9.379, 5.812], [9.126, 9.746, 10.534], [4.87, 5.505, 9.552], [10.341, 4.422, 11.588], [9.493, 1.537, 13.892], [8.955, 9.348, 6.953], [6.562, 8.435, 11.863], [5.259, 4.156, 5.372], [9.263, 8.132, 10.605], [4.835, 8.548, 13.769], [8.181, 7.925, 11.876], [4.558, 0.395, 10.488], [8.774, 4.136, 11.781], [8.358, 6.497, 8.207], [3.322, 10.156, 11.256], [3.78, 1.833, 13.94], [3.182, 3.25, 11.842], [4.256, 7.725, 7.754], [8.763, 6.86, 9.718], [0.21, 5.767, 12.33], [6.817, 6.023, 8.13], [6.151, 9.55, 12.99], [3.613, 7.384, 14.503], [5.587, 7.306, 12.594], [5.774, 10.351, 9.551], [9.848, 2.943, 7.929], [9.446, 10.3, 8.167], [3.602, 9.331, 12.621], [4.066, 5.213, 5.751], [1.925, 2.412, 11.234], [5.896, 3.523, 7.783], [5.955, 1.586, 5.857], [10.474, 4.151, 5.64], [6.244, 3.152, 6.237], [1.408, 8.662, 7.99], [2.59, 8.597, 5.749], [10.284, 9.016, 6.028], [8.441, 7.936, 7.527], [7.957, 2.99, 10.957], [7.304, 2.208, 12.23], [6.064, 0.06, 6.471], [7.864, 3.404, 6.05], [1.165, 8.214, 6.457], [2.559, 4.74, 5.303], [1.379, 4.453, 7.806], [9.065, 1.959, 10.201], [2.194, 0.835, 11.664], [1.242, 4.994, 6.254], [0.971, 6.608, 6.286], [2.518, 6.696, 9.376], [8.012, 2.172, 13.753], [8.763, 0.465, 9.544], [6.166, 8.895, 10.305], [6.995, 3.889, 9.986], [9.262, 3.897, 6.715], [3.867, 6.323, 8.544], [2.635, 9.209, 10.17], [5.434, 0.229, 7.971], [4.122, 8.143, 6.156], [0.386, 7.935, 10.478], [6.134, 4.733, 8.844], [9.126, 5.378, 7.357], [7.634, 10.082, 6.314], [3.843, 5.244, 7.35], [2.489, 5.308, 18.584], [5.674, 7.799, 20.88], [5.673, 0.022, 20.687], [5.153, 1.12, 15.268], [9.174, 7.799, 20.879], [7.426, 5.313, 22.642], [0.389, 6.872, 16.926], [6.852, 4.187, 18.125], [9.176, 0.022, 20.687], [0.423, 2.872, 22.692], [9.174, 4.02, 22.268], [8.762, 4.874, 18.596], [5.469, 2.617, 18.203], [3.923, 5.313, 22.642], [9.172, 2.548, 20.879], [10.228, 7.106, 13.696], [3.923, 8.121, 22.694], [7.423, 2.871, 22.697], [9.11, 0.989, 18.382], [9.404, 0.936, 16.492], [9.365, 5.522, 16.842], [9.175, 9.269, 22.27], [0.424, 8.121, 22.693], [0.424, 0.064, 22.644], [5.891, 8.137, 15.11], [2.9, 5.488, 15.319], [4.842, 5.92, 16.484], [5.598, 0.369, 17.133], [7.474, 6.468, 19.074], [10.328, 8.604, 16.434], [4.126, 9.779, 15.0], [0.423, 5.314, 22.642], [2.174, 4.019, 22.268], [6.247, 9.834, 18.652], [3.028, 9.376, 17.588], [5.087, 2.784, 16.302], [7.424, 0.062, 22.644], [0.506, 1.036, 19.029], [1.87, 1.23, 16.411], [9.175, 5.273, 20.684], [3.869, 6.659, 19.123], [2.174, 0.022, 20.687], [5.674, 5.273, 20.686], [5.674, 2.548, 20.881], [7.149, 1.443, 19.033], [5.674, 4.02, 22.269], [7.423, 6.684, 21.168], [0.952, 6.263, 15.008], [1.878, 4.448, 16.882], [8.062, 9.67, 18.047], [2.174, 2.548, 20.879], [2.491, 6.85, 16.971], [3.924, 2.872, 22.695], [3.923, 1.433, 21.17], [5.628, 5.88, 18.445], [7.424, 8.121, 22.696], [2.173, 5.273, 20.685], [2.174, 9.269, 22.269], [0.521, 6.2, 18.903], [4.355, 4.554, 13.968], [0.423, 6.683, 21.168], [5.675, 9.27, 22.27], [0.422, 1.433, 21.169], [2.173, 7.8, 20.877], [3.924, 0.063, 22.645], [5.658, 8.072, 17.9], [3.94, 1.436, 19.006], [2.306, 0.55, 18.211], [8.515, 7.035, 14.543], [7.423, 1.434, 21.17], [3.923, 6.684, 21.168], [4.182, 8.134, 16.493], [10.386, 3.114, 15.794], [4.223, 4.174, 18.634], [8.352, 9.501, 15.383], [9.406, 3.06, 18.115], [2.046, 3.814, 14.304], [7.162, 0.662, 9.589], [1.728, 10.496, 14.333], [0.034, 9.013, 13.633], [7.999, 3.617, 14.514], [6.539, 5.628, 14.539]]}, "structure_after_r2SCAN": {"cell_angstrom": [10.5, 10.5, 28.0], "elements": "O Si Si O O O Si O O O O Si O Si Si O Si Si O O O Si Si O O O O O O O O O Si O O O Si Si O O O Si O O O O Si O Si O Si O O O O Si O O Si Si O O Si Si O O Si O Si O O O Hf O O Hf O O Hf O O O Hf Hf Hf O O Hf O O Hf O O Hf O O O Hf O O O O O O Hf Hf O O O O O O O O O O O Hf Hf O O O O O O Hf Hf O O Hf O O Hf Hf Hf O O O O Hf O Hf Hf Hf Ac O Ac O O O Ac O O Ac", "tags": "1101111001111010111110111011011110010100000000110000011001111100100100001221221122211221221112221111111221112112122212211121221222112222211112211111111111", "positions_angstrom": [[1.548, 2.497, 9.627], [1.741, 8.132, 9.5], [0.545, 3.571, 8.904], [0.74, 3.098, 12.026], [0.109, 4.652, 9.984], [7.006, 1.213, 14.542], [3.722, 3.379, 13.232], [4.433, 6.752, 5.317], [5.133, 9.379, 5.812], [9.156, 9.751, 10.522], [4.87, 5.502, 9.546], [10.413, 4.443, 11.57], [9.394, 1.343, 13.678], [8.955, 9.348, 6.953], [6.659, 8.486, 11.682], [5.259, 4.156, 5.372], [9.332, 8.134, 10.594], [5.089, 8.643, 13.642], [8.227, 7.913, 11.814], [4.625, 0.394, 10.485], [8.838, 4.182, 11.719], [8.358, 6.497, 8.207], [3.382, 10.182, 11.271], [4.149, 1.897, 13.697], [3.291, 3.291, 11.641], [4.256, 7.725, 7.754], [8.846, 6.86, 9.688], [0.298, 5.738, 12.386], [6.817, 6.023, 8.13], [6.302, 9.655, 12.745], [4.071, 7.373, 14.422], [5.688, 7.388, 12.397], [5.82, 10.38, 9.524], [9.848, 2.943, 7.929], [9.446, 10.3, 8.167], [3.715, 9.351, 12.615], [4.066, 5.213, 5.751], [1.988, 2.421, 11.2], [5.896, 3.523, 7.783], [5.955, 1.586, 5.857], [10.474, 4.151, 5.64], [6.244, 3.152, 6.237], [1.408, 8.662, 7.99], [2.59, 8.597, 5.749], [10.284, 9.016, 6.028], [8.441, 7.936, 7.527], [7.994, 3.026, 10.932], [7.268, 2.321, 12.189], [6.064, 0.06, 6.471], [7.864, 3.404, 6.05], [1.165, 8.214, 6.457], [2.559, 4.74, 5.303], [1.379, 4.453, 7.806], [9.106, 1.977, 10.208], [2.274, 0.868, 11.655], [1.242, 4.994, 6.254], [0.971, 6.608, 6.286], [2.533, 6.707, 9.378], [8.018, 2.169, 13.686], [8.794, 0.482, 9.551], [6.27, 8.891, 10.119], [7.04, 3.927, 9.957], [9.262, 3.897, 6.715], [3.867, 6.323, 8.544], [2.693, 9.23, 10.17], [5.434, 0.229, 7.971], [4.122, 8.143, 6.156], [0.448, 7.939, 10.482], [6.134, 4.733, 8.844], [9.126, 5.378, 7.357], [7.634, 10.082, 6.314], [3.843, 5.244, 7.35], [3.248, 5.377, 18.388], [6.466, 7.928, 20.668], [6.465, 0.151, 20.475], [5.144, 1.275, 15.348], [9.966, 7.928, 20.667], [8.218, 5.442, 22.429], [1.088, 7.016, 16.781], [7.602, 4.296, 17.974], [9.968, 0.151, 20.475], [1.215, 3.001, 22.479], [9.966, 4.149, 22.056], [9.499, 4.978, 18.422], [6.224, 2.742, 18.028], [4.715, 5.442, 22.43], [9.964, 2.677, 20.667], [10.737, 7.215, 13.695], [4.715, 8.25, 22.482], [8.215, 3.0, 22.485], [9.981, 1.139, 17.955], [10.623, 1.074, 16.099], [10.072, 5.659, 16.687], [9.967, 9.398, 22.058], [1.216, 8.25, 22.481], [1.217, 0.193, 22.432], [6.354, 8.223, 14.829], [3.441, 5.478, 15.148], [5.532, 6.014, 16.314], [6.153, 0.503, 17.077], [8.261, 6.594, 18.861], [11.188, 8.69, 15.911], [4.507, 9.75, 14.93], [1.215, 5.443, 22.43], [2.966, 4.148, 22.056], [7.084, 9.979, 18.394], [3.682, 9.319, 17.624], [5.601, 2.986, 16.227], [8.216, 0.191, 22.432], [1.294, 1.145, 18.795], [3.224, 1.216, 16.341], [9.968, 5.402, 20.472], [4.632, 6.787, 18.892], [2.967, 0.151, 20.475], [6.466, 5.402, 20.473], [6.466, 2.677, 20.669], [7.992, 1.526, 18.808], [6.466, 4.149, 22.056], [8.215, 6.813, 20.956], [1.502, 6.22, 14.903], [2.538, 4.474, 16.754], [8.826, 9.935, 17.493], [2.966, 2.676, 20.667], [3.137, 6.872, 16.811], [4.716, 3.001, 22.482], [4.716, 1.562, 20.958], [6.388, 5.997, 18.227], [8.216, 8.25, 22.483], [2.965, 5.402, 20.473], [2.966, 9.398, 22.057], [1.244, 6.345, 18.748], [4.742, 4.578, 13.677], [1.215, 6.812, 20.955], [6.467, 9.398, 22.058], [1.214, 1.562, 20.956], [2.965, 7.928, 20.665], [4.716, 0.192, 22.433], [6.434, 8.209, 17.674], [4.713, 1.582, 18.901], [3.161, 0.572, 18.186], [9.016, 7.149, 14.477], [8.215, 1.562, 20.958], [4.715, 6.813, 20.955], [4.823, 8.149, 16.397], [10.688, 3.512, 15.338], [4.982, 4.3, 18.516], [8.675, 9.727, 14.884], [10.067, 3.161, 17.756], [2.449, 3.858, 14.144], [7.197, 0.716, 9.557], [1.942, 10.43, 14.569], [0.36, 9.096, 13.286], [8.28, 3.62, 14.403], [6.938, 5.814, 14.139]]}, "run_times": ["melt and quench of 2 cells with the learned potential PET-MAD, 64 runs (154 atoms): 1,925 to 4,629 s each on 4 vCPUs (AMD EPYC, Intel Xeon).", "r²SCAN relaxation, 128 runs (154 atoms): 229 to 1,231 s each on 16 vCPUs (AMD EPYC, Intel Xeon).", "HSE06 single point, 4 runs (154 atoms): 626 to 1,275 s each on 16 vCPUs (AMD EPYC)."]}